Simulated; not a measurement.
{"formula": "V3PdPt12", "space_group": "P4/mmm", "property": "magnetic moments under pressure", "method": {"name": "r²SCAN, from cells of slightly less and more volume with the shape and atoms relaxed, at 0 K", "program": "dft", "known_error": "In our tests of r²SCAN on three strongly magnetic metals, the net moment's fall with pressure was within 12% of the measured one in two of them, but three times too small in YFe₂, and in 29 crystals whose d ln m/d ln V was 1 or more, another meta-GGA found no magnetic order in half, and typically differed by a factor of two in the rest."}, "notes": ["The values leave out spin–orbit coupling.", "The remaining notes are on the crystal's structure and ground state.", "r²SCAN can give a metal moments that are too large, or that the real one lacks, and can choose the wrong order."], "caution": "The crystal's structure or ground state is in some doubt; see the notes after the results.", "structure": {"cell": {"a": 3.893, "c": 15.691}, "sites": [["V", "1a", 0, 0, 0], ["V", "2g", 0, 0, 0.2535], ["Pd", "1b", 0, 0, 0.5], ["Pt", "1c", 0.5, 0.5, 0], ["Pt", "1d", 0.5, 0.5, 0.5], ["Pt", "2h", 0.5, 0.5, 0.2468], ["Pt", "4i", 0, 0.5, 0.1238], ["Pt", "4i", 0, 0.5, 0.3692]], "relaxed_in": "r²SCAN", "starting_structure": "a guess, made by putting other elements into another crystal's structure, and relaxing or resizing it with learned potentials"}, "values": {"log_moment_slope_with_log_volume": 1.91, "hydrostatic_bulk_modulus_GPa": 250}, "ground_state": {"method": "r²SCAN", "program": "dft", "energy_above_hull_meV_per_atom": 3, "magnetic_order": "antiferromagnetic", "kind_of_order_is_decided_in_this_method": false}, "notes_on_the_results": {"notes": ["With 2% less and more volume (steps of 0.02 in ln V), and the shape and atoms relaxed, in the same magnetic order, the pressure changes by +5.28 and −4.74 GPa, which is a bulk modulus of 250 GPa. Each 1% of volume changes a by 0.33% and c by 0.34%.", "The integral of the spin density's size, which is 0.38 μB per atom, changes by −3.75% when squeezed and by +3.88% when stretched, so d ln m/d ln V is 1.91.", "The remaining notes are on the crystal's structure and ground state.", "The magnetic order is undecided, since the lowest states are too close to rank with confidence."]}, "run_times": {"this_property": ["r²SCAN relaxation in a fixed cell, 7 runs (32 atoms, 196 k-points, spin-polarised): from 2.2 min (1 step) to 4.0 min (4 steps) on 16 vCPUs (Intel Xeon), summing to 23 min."]}}